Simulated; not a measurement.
{"material": "amorphous SiO₂/largely crystalline HfO₂ with an oxide layer of 75% Ac and 25% Y", "family": "dipole layers between amorphous silica and largely crystalline hafnia", "design": {"dopant": "Y", "codopant": "Ac", "share": 75}, "added_cations_1e14_per_cm2": {"Ac": 5.44, "Y": 1.81}, "method": "Learned potentials made this structure. NEP89 quenched the two films, and PET-MAD relaxed them, and then, with every mass set to 25 u, melted the middle of the stack at 5000 K, held it at 3200 K for 4.5 ps, cooled it to 1400 K in 9 ps and then to 100 K, and relaxed it. r²SCAN at 500 eV (PAW, Γ point, dipole correction) then relaxed it for up to 12 steps, towards 0.12 eV/Å. Atoms tagged 0 stayed where the potentials put them, and those tagged 2 moved as one body. The undoped stacks' and crystalline oxides' values were calculated beforehand in the DFT code, with the same PAW files. A threshold shift is the vacuum step of a blank, which is the same stack with a layer of HfO₂, less this stack's.", "check_against_measurements": "This method missed its check: for six elements, differences between mean shifts were 0.32 V off, where 0.25 was allowed and predicting no change gives 0.44. That supports a large change's direction, and not its size. The other quantities are unchecked. No measured shift was compared for Ac. Measured with Y alone, in other stacks: −0.14 V for 0.1 nm of its oxide, and −0.22 V for 0.7 nm (Zheng et al., IEEE Transactions on Electron Devices, 2022).", "limits": "There is no silicon channel, gate metal or fixed charge, and the layer was put at the interface by hand. The potentials have no explicit long-range electrostatics. PET-MAD's energies favour large dipoles more than r²SCAN's do, so it probably exaggerates differences between layers. The slab's free faces can set its gap. The melt's height is fixed by an assumed volume for each oxide, which the added thickness mostly repeats.", "note": "This is one small glass. Its step scatters from glass to glass by 0.6 to 1.2 V, depending on the layer, so only the mean of many is a prediction. A state's shares are as the DFT code divides it among the atoms, and another division would give other shares.", "zero_of_the_shifts": "The blank only adds HfO₂ to HfO₂, which should shift nothing, yet its vacuum step lies 0.26 ± 0.05 V from that of the stack with no layer, for an unknown cause. So the zero of these shifts is unsure by about that much, and those from the blank were mostly more negative than the measured ones.", "threshold_shift_of_all_cells_V": {"mean": -0.555, "standard_error": 0.07, "cells": 128, "mean_from_the_stack_with_no_layer": -0.291}, "r2SCAN": {"vacuum_step_hafnia_less_silica_eV": -0.874, "slab_gap_eV": 4.377, "highest_filled_state_shares": {"O": 0.94, "Si": 0.01, "Hf": 0.02, "Ac": 0.03, "Y": 0.0}, "lowest_empty_state_shares": {"O": 0.65, "Si": 0.12, "Hf": 0.06, "Ac": 0.08, "Y": 0.09}, "threshold_shift_V": -0.744, "largest_force_left_eV_per_angstrom": 0.277, "dopants": {"Ac": {"effective_coordination_number": 5.44, "oxygen_bond_angstrom": 2.544, "share_of_its_oxygens_on_Si": 0.52, "share_of_its_oxygens_on_Hf": 0.56}, "Y": {"effective_coordination_number": 4.48, "oxygen_bond_angstrom": 2.182, "share_of_its_oxygens_on_Si": 0.6, "share_of_its_oxygens_on_Hf": 0.4}}, "Si_O_Si_bridges": 40, "oxygens_on_one_Si": 16, "O_O_bonds": 0}, "structure_from_the_learned_potentials": {"cell_angstrom": [10.5, 10.5, 30.0], "elements": "O O O O Si O Si O O O O O Si O O Si Si Si O Si Si O O O Si O Si O O Si O O O Si O O O O O Si Si O O Si O O O O O Si Si O O O O O O Si Si O Si O O O Si Si O O Si O O Si O O Hf Hf O O O O O O O O O Hf Hf O Hf O Hf Hf Hf Hf O O Hf O Hf O O O O O O O O Hf Hf O Hf Hf Hf O O O Hf O O O O O O Hf O Hf O O O O O O Hf Hf O O O Hf O O O O Hf Hf Ac O O Ac O O Ac O Y O Ac Y O O O O Ac Ac O O", "tags": "10110000110111101011100100001110110111110001000101110100000011100101001011211212112221121211122221221211121222221122222121121111121221211112221211111111111111111111", "positions_angstrom": [[4.732, 6.461, 10.659], [8.443, 6.073, 7.964], [6.222, 5.131, 12.422], [9.822, 0.314, 14.696], [9.724, 2.888, 8.446], [2.887, 0.908, 8.15], [4.263, 3.494, 7.118], [10.034, 6.24, 5.954], [0.57, 9.796, 10.177], [1.173, 4.971, 12.089], [4.219, 4.968, 6.451], [9.957, 6.49, 10.437], [3.307, 2.445, 10.085], [3.594, 5.651, 12.869], [0.657, 7.558, 12.582], [7.697, 0.242, 5.975], [2.637, 4.353, 12.497], [8.454, 5.959, 6.331], [9.563, 9.368, 16.89], [0.179, 1.198, 13.588], [4.999, 6.145, 12.212], [3.634, 6.554, 8.313], [2.22, 6.694, 6.148], [7.845, 10.35, 19.215], [1.938, 1.7, 7.064], [7.77, 4.581, 5.741], [6.352, 8.117, 6.235], [4.83, 7.526, 6.091], [7.748, 5.026, 10.287], [7.479, 4.32, 11.748], [7.164, 2.759, 11.728], [3.028, 2.708, 6.362], [8.893, 8.752, 9.107], [9.019, 5.576, 9.44], [8.655, 2.882, 7.258], [9.632, 1.738, 9.67], [5.268, 7.531, 13.039], [4.9, 2.253, 15.783], [9.296, 1.615, 17.144], [6.309, 8.001, 14.302], [7.491, 9.409, 8.618], [9.236, 10.458, 5.532], [0.541, 7.594, 8.049], [0.357, 0.95, 10.496], [6.641, 9.567, 5.503], [3.904, 3.24, 8.71], [10.012, 4.357, 9.08], [6.601, 9.959, 9.845], [6.643, 8.289, 7.818], [3.499, 7.127, 9.822], [9.415, 4.066, 14.03], [3.618, 8.717, 9.938], [7.672, 0.173, 7.609], [7.454, 8.896, 13.561], [0.144, 10.117, 7.817], [0.609, 8.67, 5.648], [5.844, 3.1, 6.947], [0.024, 8.908, 8.897], [0.727, 7.261, 6.449], [7.322, 1.73, 5.423], [0.799, 6.435, 11.424], [10.417, 2.77, 13.883], [2.065, 6.739, 10.454], [1.306, 0.767, 5.892], [0.179, 10.134, 6.186], [9.04, 0.323, 16.193], [0.671, 2.4, 7.864], [10.244, 5.296, 14.724], [3.73, 6.478, 6.715], [7.495, 7.1, 5.689], [4.429, 1.316, 10.468], [7.357, 3.101, 6.33], [5.019, 3.698, 18.809], [2.502, 0.468, 18.712], [7.401, 7.163, 24.149], [8.915, 5.476, 19.287], [8.17, 3.614, 14.941], [8.549, 1.913, 24.577], [10.398, 0.19, 19.068], [8.875, 3.664, 22.764], [7.5, 1.943, 20.565], [4.906, 5.38, 20.897], [3.298, 5.41, 24.574], [0.901, 3.66, 22.571], [0.862, 8.912, 24.529], [9.045, 1.908, 19.177], [6.368, 3.657, 20.396], [8.55, 8.911, 24.577], [3.686, 1.986, 19.198], [6.149, 3.665, 22.564], [3.482, 1.683, 14.529], [1.31, 0.161, 20.428], [1.083, 7.199, 20.527], [7.401, 3.663, 24.15], [3.304, 8.917, 24.573], [6.108, 8.914, 24.518], [4.74, 8.915, 23.043], [10.297, 3.749, 18.933], [9.992, 8.914, 23.055], [3.303, 1.914, 24.573], [5.207, 6.685, 18.67], [3.62, 3.663, 22.756], [7.926, 7.449, 19.361], [10.236, 5.431, 20.908], [2.327, 1.977, 20.743], [3.625, 7.164, 22.764], [8.964, 5.581, 17.264], [4.74, 1.915, 23.043], [7.404, 0.162, 24.15], [0.859, 1.915, 24.531], [9.992, 1.914, 23.056], [2.154, 3.662, 24.154], [6.235, 0.27, 20.36], [2.182, 8.783, 20.084], [8.873, 7.166, 22.758], [6.104, 5.414, 24.521], [2.154, 7.163, 24.154], [6.151, 7.162, 22.562], [0.903, 7.166, 22.57], [5.213, 0.629, 18.632], [3.624, 0.166, 22.757], [2.25, 5.517, 20.429], [2.603, 6.254, 17.631], [2.158, 0.163, 24.155], [1.713, 0.717, 13.73], [6.173, 7.049, 20.373], [7.763, 3.711, 18.792], [10.273, 2.0, 20.865], [2.453, 3.592, 18.696], [0.856, 5.418, 24.522], [0.046, 7.181, 18.78], [8.546, 5.416, 24.573], [4.737, 5.413, 23.046], [1.146, 3.668, 20.46], [6.108, 1.916, 24.517], [5.452, 8.926, 20.809], [7.431, 5.372, 20.673], [3.742, 5.341, 19.039], [10.174, 8.844, 20.886], [8.876, 0.163, 22.764], [0.902, 0.162, 22.574], [6.151, 0.162, 22.564], [9.263, 8.944, 18.958], [9.988, 5.416, 23.049], [6.9, 4.692, 16.425], [8.824, 4.646, 12.619], [3.322, 3.633, 11.212], [6.575, 0.578, 12.08], [5.206, 8.779, 15.221], [7.49, 0.189, 15.862], [2.283, 8.859, 17.377], [10.241, 0.874, 12.038], [5.488, 0.235, 16.446], [1.439, 8.17, 15.292], [9.634, 7.763, 14.514], [4.482, 10.316, 8.958], [3.254, 0.014, 15.805], [4.959, 1.932, 20.868], [1.766, 1.783, 10.394], [2.682, 3.414, 13.81], [2.913, 8.94, 13.642], [0.794, 4.85, 16.874], [7.051, 6.758, 15.048], [4.552, 0.585, 13.33]]}, "structure_after_r2SCAN": {"cell_angstrom": [10.5, 10.5, 30.0], "elements": "O O O O Si O Si O O O O O Si O O Si Si Si O Si Si O O O Si O Si O O Si O O O Si O O O O O Si Si O O Si O O O O O Si Si O O O O O O Si Si O Si O O O Si Si O O Si O O Si O O Hf Hf O O O O O O O O O Hf Hf O Hf O Hf Hf Hf Hf O O Hf O Hf O O O O O O O O Hf Hf O Hf Hf Hf O O O Hf O O O O O O Hf O Hf O O O O O O Hf Hf O O O Hf O O O O Hf Hf Ac O O Ac O O Ac O Y O Ac Y O O O O Ac Ac O O", "tags": "10110000110111101011100100001110110111110001000101110100000011100101001011211212112221121211122221221211121222221122222121121111121221211112221211111111111111111111", "positions_angstrom": [[4.71, 6.347, 10.603], [8.443, 6.073, 7.964], [6.191, 5.083, 12.38], [10.135, 0.196, 14.364], [9.724, 2.888, 8.446], [2.887, 0.908, 8.15], [4.263, 3.494, 7.118], [10.034, 6.24, 5.954], [0.647, 9.786, 10.13], [1.142, 4.949, 11.982], [4.219, 4.968, 6.451], [9.93, 6.505, 10.374], [3.259, 2.446, 10.077], [3.548, 5.67, 12.83], [0.652, 7.557, 12.449], [7.697, 0.242, 5.975], [2.578, 4.369, 12.488], [8.454, 5.959, 6.331], [9.294, 9.401, 16.374], [0.297, 1.192, 13.257], [4.979, 6.099, 12.161], [3.634, 6.554, 8.313], [2.22, 6.694, 6.148], [8.488, 10.502, 18.866], [1.938, 1.7, 7.064], [7.77, 4.581, 5.741], [6.352, 8.117, 6.235], [4.83, 7.526, 6.091], [7.646, 5.117, 10.173], [7.433, 4.33, 11.595], [7.157, 2.788, 11.44], [3.028, 2.708, 6.362], [8.899, 8.772, 9.117], [8.992, 5.571, 9.414], [8.655, 2.882, 7.258], [9.579, 1.683, 9.566], [5.211, 7.521, 12.938], [4.275, 2.142, 16.142], [9.485, 1.601, 16.642], [6.328, 7.989, 14.115], [7.491, 9.409, 8.618], [9.236, 10.458, 5.532], [0.541, 7.594, 8.049], [0.335, 0.937, 10.352], [6.641, 9.567, 5.503], [3.904, 3.24, 8.71], [10.012, 4.357, 9.08], [6.602, 9.96, 9.841], [6.643, 8.289, 7.818], [3.498, 7.09, 9.82], [9.437, 4.005, 13.748], [3.633, 8.665, 10.053], [7.672, 0.173, 7.609], [7.443, 8.884, 13.365], [0.144, 10.117, 7.817], [0.609, 8.67, 5.648], [5.844, 3.1, 6.947], [0.024, 8.908, 8.897], [0.727, 7.261, 6.449], [7.322, 1.73, 5.423], [0.766, 6.407, 11.329], [10.443, 2.72, 13.563], [2.045, 6.686, 10.372], [1.306, 0.767, 5.892], [0.179, 10.134, 6.186], [9.1, 0.394, 15.658], [0.671, 2.4, 7.864], [10.321, 5.199, 14.382], [3.73, 6.478, 6.715], [7.495, 7.1, 5.689], [4.301, 1.292, 10.528], [7.357, 3.101, 6.33], [5.604, 3.816, 18.176], [3.187, 0.387, 18.16], [7.925, 7.281, 23.523], [9.433, 5.552, 18.686], [8.177, 3.56, 14.612], [9.072, 2.032, 23.951], [11.044, 0.212, 18.319], [9.399, 3.783, 22.138], [8.003, 2.074, 20.041], [5.433, 5.495, 20.312], [3.822, 5.528, 23.949], [1.425, 3.779, 21.945], [1.386, 9.031, 23.904], [9.501, 1.976, 18.627], [6.878, 3.742, 19.822], [9.074, 9.03, 23.951], [4.211, 2.059, 18.316], [6.673, 3.784, 21.938], [3.399, 1.67, 14.384], [1.883, 0.248, 19.771], [1.588, 7.315, 19.935], [7.925, 3.782, 23.525], [3.828, 9.035, 23.948], [6.632, 9.033, 23.892], [5.264, 9.034, 22.418], [10.835, 3.91, 18.255], [10.516, 9.032, 22.429], [3.827, 2.032, 23.947], [5.873, 6.665, 18.062], [4.144, 3.782, 22.13], [8.524, 7.586, 18.93], [10.755, 5.568, 20.291], [2.825, 2.09, 19.968], [4.148, 7.282, 22.138], [9.261, 5.937, 16.729], [5.264, 2.034, 22.418], [7.928, 0.28, 23.524], [1.383, 2.033, 23.906], [10.516, 2.033, 22.43], [2.678, 3.78, 23.528], [6.726, 0.395, 19.755], [2.786, 8.839, 19.621], [9.397, 7.285, 22.133], [6.627, 5.532, 23.895], [2.678, 7.282, 23.529], [6.674, 7.28, 21.936], [1.426, 7.284, 21.944], [5.89, 0.749, 17.952], [4.147, 0.284, 22.131], [2.764, 5.645, 19.822], [3.382, 6.274, 16.974], [2.682, 0.281, 23.53], [1.871, 0.842, 13.143], [6.741, 7.166, 19.772], [8.317, 3.783, 18.256], [10.796, 2.082, 20.223], [2.991, 3.771, 18.086], [1.38, 5.536, 23.896], [0.694, 7.39, 18.113], [9.07, 5.534, 23.948], [5.261, 5.531, 22.42], [1.68, 3.772, 19.785], [6.632, 2.034, 23.892], [5.95, 9.035, 20.176], [7.953, 5.46, 20.073], [4.3, 5.396, 18.506], [10.737, 8.981, 20.294], [9.4, 0.282, 22.138], [1.426, 0.281, 21.949], [6.675, 0.281, 21.938], [9.791, 9.057, 18.378], [10.512, 5.535, 22.424], [7.102, 4.808, 16.204], [8.848, 4.62, 12.35], [3.282, 3.587, 11.26], [7.014, 0.619, 12.181], [5.346, 8.733, 15.184], [7.636, 0.612, 15.024], [2.966, 8.693, 16.972], [10.098, 0.818, 11.828], [5.684, 0.322, 15.791], [1.596, 7.737, 15.105], [9.561, 7.6, 14.504], [4.469, 10.318, 9.088], [3.184, -0.163, 15.186], [5.452, 2.044, 20.201], [1.684, 1.843, 10.315], [2.583, 3.567, 13.905], [2.716, 8.728, 13.293], [1.451, 5.098, 16.161], [7.12, 6.735, 14.746], [5.086, 1.072, 13.632]]}, "run_times": ["melt and quench of 2 cells with the learned potential PET-MAD, 64 runs (164 atoms): 2,298 to 8,428 s each on 4 vCPUs (AMD EPYC, Intel Xeon).", "r²SCAN relaxation, 128 runs (164 atoms): 363 to 3,059 s each on 16 vCPUs (AMD EPYC, Intel Xeon).", "HSE06 single point, 4 runs (164 atoms): 1,008 to 1,417 s each on 16 vCPUs (AMD EPYC, Intel Xeon)."]}